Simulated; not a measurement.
{"formula": "Sc5Ga2Ge", "space_group": "I4/mcm", "property": "relaxed structure and formation energy", "method": {"name": "r²SCAN", "program": "dft", "known_error": "On alloys and other crystals with few anions or none in our tests, it missed measured formation enthalpies by 0.05 eV per atom and volumes by 1.5% on average. Its competing phases and elements may have used any of our builds. Put on one zero, their energies agreed within 0.13 meV per atom in nine of ten, but about one magnetic run in fifty ended in another state."}, "notes": ["A learned potential took the relaxation's first steps, and DFT finished it. No distortion of lower symmetry was looked for, except any that an order of spins or orbitals brings, so the crystal may be unstable against one.", "The hull is built from a list of measured and predicted phases of these elements, in the same method. Most of those were relaxed by a learned potential and then loosely by DFT, which in a few left the potential's cell as it was.", "In our tests the cohesive energies of 22 transition metals missed by 0.4 eV per atom on average, and a compound carries its elements' errors in proportion.", "The states at the Fermi level are averaged over about 0.1 eV.", "A label such as Sc1 counts that element's sites, in the structure's order.", "The formation energy is relative to hcp Sc (ferromagnetic in r²SCAN, unlike the real metal; the moments lower that metal by about 40 meV per Sc atom), α-Ga and diamond Ge.", "Our list of phases has no other structure of this formula, so none was compared."], "caution": "Some of these results are doubtful; see the notes after them.", "values": {"formation_energy_eV_per_atom": -0.669, "energy_above_hull_meV_per_atom": 40, "cohesive_energy_eV_per_atom": 4.38, "band_gap_eV": 0.0, "states_at_fermi_level_per_eV_per_atom": 0.72, "unenhanced_sommerfeld_coefficient_mJ_per_K2_per_mol_of_atoms": 1.7, "density_g_per_cm3": 4.44, "volume_Å3_per_atom": 20.45, "magnetic_order": "ferromagnetic", "kind_of_order_is_decided_in_this_method": false, "net_moment_μB_per_formula_unit": 0.81, "dimensions_of_bonding": 3, "is_polar": false, "nearest_neighbours_Å": {"Ga–Ga": 2.65, "Sc–Ga": 2.81, "Sc–Ge": 2.98}, "neighbours": {"Sc1": "4 Ga at 2.83 Å, 2 Ge at 3.15 Å and 8 Sc at 3.28 Å", "Sc2": "3 Ga (1 at 2.81 and 2 at 2.83 Å), 2 Ge at 2.98 Å and 6 Sc at 3.11 to 3.48 Å", "Ga": "1 Ga at 2.65 Å and 8 Sc (2 at 2.81 and 6 at 2.83 Å)", "Ge": "10 Sc (8 at 2.98 and 2 at 3.15 Å)"}, "lowest_mixture_of_other_formulas": [{"formula": "Sc10Ga3Ge3", "space_group": "P-62m", "share_of_atoms": 0.667, "formation_energy_eV_per_atom": -0.762, "structure_is_by_analogy": true}, {"formula": "Sc3Ga2", "space_group": "I4/mcm", "share_of_atoms": 0.208, "formation_energy_eV_per_atom": -0.643, "structure_is_from": "the Materials Project"}, {"formula": "Sc2Ga", "space_group": "P6_3/mmc", "share_of_atoms": 0.125, "formation_energy_eV_per_atom": -0.543, "structure_is_by_analogy": true}], "energy_above_that_mixture_meV_per_atom": 40}, "structure": {"cell": {"a": 7.209, "c": 12.589}, "sites": [["Sc", "4c", 0, 0, 0], ["Sc", "16l", 0.1638, 0.6638, 0.1483], ["Ga", "8h", 0.3701, 0.8701, 0], ["Ge", "4a", 0, 0, 0.25]], "relaxed_in": "r²SCAN", "before_relaxation": {"source": "a calculated one from the Alexandria database", "space_group": "I4/mcm", "cell": {"a": 7.231, "c": 12.607}, "sites": [["Sc", "4c", 0, 0, 0], ["Sc", "16l", 0.1631, 0.6631, 0.1495], ["Ga", "8h", 0.3692, 0.8692, 0], ["Ge", "4a", 0, 0, 0.25]]}}, "notes_on_the_results": {"notes": ["The magnetic order is undecided, since the lowest states are too close to rank with confidence. DFT often gives a metal weak moments that the real one lacks, so this one's may not be real."]}, "run_times": {"relaxation_and_ground_state": ["The learned potential PET-MAD, first guess at the structure, which DFT may not use (16 atoms): 9 s on 4 vCPUs (AMD EPYC).", "r²SCAN single point, 6 runs (16 atoms): from 9 s (128 k-points, light settings) to 34 s (128 k-points, spin-polarised, light settings) on 4 vCPUs (AMD EPYC), summing to 2.4 min.", "r²SCAN single point, 5 runs (spin-polarised): from 16 s (32 atoms, 64 k-points, light settings) to 29 s (16 atoms, 128 k-points, light settings) on 16 vCPUs (AMD EPYC), summing to 2.0 min.", "r²SCAN relaxation (16 atoms, 5×5×5 k-mesh, spin-polarised, 6 steps): 21 s on 16 vCPUs (AMD EPYC).", "r²SCAN single point with band energies (16 atoms, 288 k-points, bands at 94 k-points, spin-polarised): 40 s on 16 vCPUs (Intel Xeon).", "Together these used 58 vCPU-minutes."]}}